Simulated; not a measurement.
{"what": "the Ga 2p and N 1s XPS lines at a defect", "defect": "a vacancy of N", "place": "4.4 Å into the GaN from interface 2, GaN(1-100) under SiO₂", "stack": "SiO₂ on GaN(1-100)", "series": ["XPS lines: the N vacancy in a stack of SiO₂ on GaN(1-100), by its depth at interface 2, GaN(1-100) under SiO₂"], "model": "The clean cell has 269 atoms and is 12.7 × 10.4 Å in the plane. It repeats 13 Å of GaN and 12 Å of amorphous SiO₂, with no vacuum. In the plane the GaN has r²SCAN's lattice constant (a = 3.184 Å). The film is one small, fully bonded network of about 2.2 g/cm³, which stands in for the glass. Each face has seven Ga–O and seven N–Si bonds to the film. The cell is one of 48 networks that were annealed by switching bonds under a model of springs, with four H atoms on chosen sorts of site. The learned potential PET-MAD relaxed the lowest, and r²SCAN chose among eight for a low energy, a clean gap, a small field in the channel and a usual density. The cell was aged until 47 anneals and pushes with PET-MAD proposed nothing that r²SCAN put 0.01 eV lower. r²SCAN then relaxed its atoms and its period. A real interface has many local structures, and this is only one.", "method": "XPS binding energies by ΔSCF in VASP 6.6.1, with plane waves to 420 eV and PAW potentials, in the screened hybrid HSE06, the meta-GGA r²SCAN and the GGA PBEsol, each self-consistent. A binding energy is the total energy with one core electron taken from one atom, less the ground state's, with the atoms held. The valence electrons relax about the hole. The hole is spherical and has no spin, and the other core electrons are frozen, so there are no multiplets, spin–orbit splittings, satellites or widths. The structures were relaxed beforehand in our DFT code's HSE06. The runs have the one k-point (¼, ¼, ¼). The electron leaves the cell, and the hole's periodic images are removed by this study's own solution of Komsa and Pasquarello's model, with the layers' calculated optical permittivities. That leaves a lone hole at its nearest interface, with the thick layer on each side going on for ever, and with any layer of under 8.5 Å between them as it is. No layer has free carriers. The defect has the lowest form that a search found near its site, from starts that were built by rule or proposed by learned potentials. It's named as it was built, and its bonds show what it became. Only a few of the added and near atoms have a hole. Most near ones were picked for a bond to an added atom or for the largest change of their potential in our DFT code, so they aren't typical. Each charge has the spin that a search for lower electronic states found in our DFT code, and keeps it with the hole. Of the charges that stayed at the defect, those given are up to three that HSE06 has lowest as the Fermi level crosses the gap of GaN, with the one at its top, and the neutral one of a bare O vacancy. None under −4 was tried, and those over +4 only for some impurities and added protons. The defect's own images are removed by that model too, with static permittivities, and its cell is lined up with the clean stack at the far atoms. The PAW files are Ga_d, H, N, O and Si_GW. VASP's warning from BRMIX comes once, as a charged cell's run starts from neutral atoms' densities, and is harmless there. Where mixing didn't settle, a run went on by direct minimisation, and any error from FEXCP is that first try's.", "known_errors": "Against measurements, this study's HSE06 values (r²SCAN's at metals) were off on average by 0.32 eV (28.4%) in 55 shifts of atoms at interfaces or defects (with the right sign in 50 of the 51 of 0.3 eV or more), 0.33 eV (12.1%) in 16 shifts between layers (with the right sign in 16 of the 16 of 0.3 eV or more) and 0.42 eV (42% of a typical shift of 1 eV) in 38 lines counted from another element's or from a metal's Fermi level. Our marks are 25% with nine right signs in ten for each of the first two groups, and 0.5 eV for the third. By those, the first misses. Without GeO₂'s values, whose miss led us to change Ge's PAW file, the first group was 0.29 eV (26.6%) off, and the first misses. 49 more measured values have no calculated one. A measured peak's assignment to a bonding is itself often inferred, and some were measured on another shell, as Ga's and Ge's 3d. Of the shifts in the first two groups, Ga's 6 were 0.39 eV (55%) off, too small. As a test of the frozen core, HSE06's shifts between gas molecules were set against all-electron ΔSCF in PySCF: Ga 2p was, on average over 2 shifts, 0.08 eV (5%) too large; N 1s was, on average over 5 shifts, 0.07 eV (2%) off. In r²SCAN, a cell of twice the area moved six shifts in three clean stacks by up to 0.04 eV (4% of a shift of 1 eV), and a 4 × 4 mesh of k-points by up to 0.01. A shift between two layers includes this model's interface dipole. Its error can only be judged from the band offsets, which have the functional's own error too. Over this study's defects the size checks average 0.02, 0.03 and 0.07 eV at charges 0, ±1 and ±2 (about 9, 3 and 6% of the initial-state changes), though far-reaching forms have none. At ±3 and ±4, where few have one, the correction for the defect's images averages 0.4 eV (25%). No higher charge has one, so those are the least sure. ", "notes": ["An unpaired electron splits the lines of the atoms that it lies on, and the values are of the mean.", "No value is given where the hole pulls an empty level under the filled ones, and draws electrons into it, which sudden photoemission need not do. That is so in r²SCAN and PBEsol for Ga34 in charge +3.", "No value is given where the far atoms' levels don't move as a lone hole would move them, so that its images can't be removed. That is so in PBEsol for N36 in charge +3."], "conventions": "A shift is positive where the binding energy is higher, and counts from a layer's mean line in the clean stack: Ga 2p and N 1s from that of the GaN. A mean line is that of the layer's regular inner atoms, with their mean initial state and the mean screening of up to three of them. A shift's initial-state part is that of the core's Kohn–Sham level in the ground state, and its final-state part is the rest, which comes from how the hole is screened. Each binding energy is calculated as a difference from the same line in a gas, and put on an absolute scale by the measured N 1s at 405.56 eV in NH₃ (as given in Huang, J. Chem. Theory Comput., 20, 7990, 2024). A shift uses no measured value. The valence edge of GaN is its bulk's, at the layer's middle in the clean stack, in each functional's own bands, and a crystal's includes spin–orbit coupling. Its distance from this cell's last filled level is our DFT code's, with r²SCAN's for PBEsol. A measurement from the Fermi level is higher by that level's height over the edge. An IAO charge is an atom's charge in our DFT code's intrinsic atomic orbitals, in HSE06, without the hole. Atoms keep their numbers in the clean stack. A depth counts from the plane that divides two layers, which an interface's own atoms can lie on either side of. Both interfaces are GaN(1-100) under SiO₂. Added atoms follow the last. A change is an atom's binding energy with the defect, less its own in the clean stack. Places in Å count from the defect's centre, with z across the layers. A size check is what a cell of twice the area, relaxed again, would add to a line's initial-state part, going by the potential at that atom in our DFT code's HSE06. The values don't include it.", "mean_lines_of_the_clean_stack": [{"line": "Ga 2p", "layer": "GaN", "inner_atoms": 48, "of_which_a_hole_counts_in_the_mean": 1, "shift_eV": "the zero", "Ga 2p binding energy from the valence edge of GaN, less that of gaseous GaCl₃ from the vacuum, eV": {"HSE06": -11.11, "r²SCAN": -10.53, "PBEsol": -10.19}, "standard_deviation_of_their_initial_state_shifts_in_PBEsol_eV": 0.05, "slope_of_the_layer's_initial_state_shifts_along_z_in_PBEsol_eV_per_nm": 0.0, "part of the line that is screening by the other layers, in the continuum model, eV": 0.05}, {"line": "N 1s", "layer": "GaN", "inner_atoms": 48, "of_which_a_hole_counts_in_the_mean": 1, "shift_eV": "the zero", "N 1s binding energy from the valence edge of GaN, eV": {"HSE06": 395.31, "r²SCAN": 395.77, "PBEsol": 396.25}, "standard_deviation_of_their_initial_state_shifts_in_PBEsol_eV": 0.05, "slope_of_the_layer's_initial_state_shifts_along_z_in_PBEsol_eV_per_nm": 0.0, "part of the line that is screening by the other layers, in the continuum model, eV": 0.05}], "the_same_atoms_in_the_clean_stack": [{"atom": "Ga34", "place": "3.5 Å into the GaN from interface 2", "bonds_angstrom": {"N23": 1.921, "N50": 1.944, "N55": 1.949, "N36": 1.958}, "iao_charge": 0.85, "Ga 2p shift, eV": {"HSE06": -0.01, "r²SCAN": -0.01, "PBEsol": -0.01}, "parts_of_PBEsol's_shift_eV": {"initial_state": -0.05, "final_state": 0.04}}, {"atom": "N36", "place": "3.4 Å into the GaN from interface 2", "bonds_angstrom": {"Ga57": 1.953, "Ga51": 1.955, "Ga25": 1.957, "Ga34": 1.958}, "iao_charge": -0.86, "N 1s shift, eV": {"HSE06": 0.1, "r²SCAN": 0.09, "PBEsol": 0.09}, "parts_of_PBEsol's_shift_eV": {"initial_state": 0.07, "final_state": 0.02}}], "with_the_defect": [{"charge": "+3", "net_spin_moment_mu_B": 0, "Fermi levels at which our DFT code's HSE06 has it lowest of the charges that stayed at the defect, in eV over the valence edge of GaN where that layer comes nearest, in a gap of 3.21 eV": [0.0, 0.35], "place": "4.4 Å into the GaN from interface 2", "atoms_with_a_hole": [{"atom": "Ga34", "which": "2.4 Å from the defect's centre", "place": "3.3 Å into the GaN from interface 2", "bonds_angstrom": {"N23": 1.847, "N55": 1.864, "N36": 1.877}, "bond_angles_degrees": [115, 120, 120], "iao_charge": 0.88, "Ga 2p shift, eV": {"HSE06": 2.2}, "change_eV": {"HSE06": 2.21}, "size_check_eV": -0.03}, {"atom": "N36", "which": "3.3 Å from the defect's centre", "place": "3.4 Å into the GaN from interface 2", "bonds_angstrom": {"Ga34": 1.877, "Ga51": 1.959, "Ga57": 2.002, "Ga25": 2.011}, "iao_charge": -0.84, "N 1s shift, eV": {"HSE06": 1.62, "r²SCAN": 1.51}, "change_eV": {"HSE06": 1.52, "r²SCAN": 1.42}, "size_check_eV": -0.03}], "near_atoms_angstrom": {"Ga34": [1.97, 0.81, -1.08], "Ga65": [0.02, 0.79, 2.26], "Ga33": [-1.93, 0.77, -1.21], "Ga49": [-0.02, -2.43, -0.01], "N62": [-3.11, -0.01, 0.02], "N23": [1.61, 0.04, -2.72], "N40": [1.62, -2.58, -0.9], "N67": [0.01, 2.61, 1.81], "N71": [0.01, -2.59, 1.85], "N55": [3.19, 0.01, 0.08], "N83": [-1.58, -0.01, 2.78], "N84": [1.62, -0.01, 2.77], "N39": [-1.58, -2.6, -1.03], "Ga51": [-0.01, 3.23, -0.05], "N35": [-1.59, 2.61, -1.06], "N36": [1.63, 2.65, -0.97], "N18": [-1.58, -0.01, -2.86]}, "PBEsol's initial-state changes of the near atoms' lines, with no hole, eV": {"Ga34 2p": 2.16, "Ga65 2p": 2.07, "Ga33 2p": 2.11, "Ga49 2p": 1.97, "N62 1s": 1.49, "N23 1s": 1.59, "N40 1s": 1.39, "N67 1s": 1.48, "N71 1s": 1.38, "N55 1s": 1.48, "N83 1s": 1.42, "N84 1s": 1.42, "N39 1s": 1.39, "Ga51 2p": 1.38, "N35 1s": 1.47, "N36 1s": 1.48, "N18 1s": 1.51}}, {"charge": "+1", "net_spin_moment_mu_B": 0, "Fermi levels at which our DFT code's HSE06 has it lowest of the charges that stayed at the defect, in eV over the valence edge of GaN where that layer comes nearest, in a gap of 3.21 eV": [0.35, 2.97], "place": "4.4 Å into the GaN from interface 2", "atoms_with_a_hole": [{"atom": "Ga34", "which": "1.9 Å from the defect's centre", "place": "3.5 Å into the GaN from interface 2", "bonds_angstrom": {"N23": 1.91, "N55": 1.935, "N36": 1.945}, "bond_angles_degrees": [107, 110, 111], "iao_charge": 0.67, "Ga 2p shift, eV": {"HSE06": 0.65, "r²SCAN": 0.58, "PBEsol": 0.55}, "parts_of_PBEsol's_shift_eV": {"initial_state": 0.92, "final_state": -0.37}, "change_eV": {"HSE06": 0.66, "r²SCAN": 0.59, "PBEsol": 0.56}, "parts_of_PBEsol's_change_eV": {"initial_state": 0.97, "final_state": -0.41}, "size_check_eV": -0.02}, {"atom": "N36", "which": "3.2 Å from the defect's centre", "place": "3.4 Å into the GaN from interface 2", "bonds_angstrom": {"Ga34": 1.945, "Ga51": 1.949, "Ga57": 1.968, "Ga25": 1.973}, "iao_charge": -0.84, "N 1s shift, eV": {"HSE06": 0.55, "r²SCAN": 0.52, "PBEsol": 0.49}, "parts_of_PBEsol's_shift_eV": {"initial_state": 0.58, "final_state": -0.09}, "change_eV": {"HSE06": 0.45, "r²SCAN": 0.43, "PBEsol": 0.4}, "parts_of_PBEsol's_change_eV": {"initial_state": 0.51, "final_state": -0.11}, "size_check_eV": -0.02}], "near_atoms_angstrom": {"Ga34": [1.61, 0.66, -0.86], "Ga65": [0.02, 0.64, 1.85], "Ga33": [-1.62, 0.64, -0.99], "Ga49": [-0.01, -2.02, 0.0], "N23": [1.6, 0.03, -2.66], "N62": [-3.11, -0.02, 0.03], "N67": [0.01, 2.58, 1.8], "N83": [-1.56, -0.01, 2.75], "N40": [1.61, -2.57, -0.87], "N55": [3.16, 0.0, 0.09], "N71": [0.01, -2.58, 1.83], "N39": [-1.56, -2.58, -1.0], "N84": [1.59, -0.01, 2.75], "N35": [-1.58, 2.58, -1.03], "N36": [1.6, 2.6, -0.94], "N18": [-1.57, -0.02, -2.8], "Ga51": [0.0, 3.24, -0.04]}, "PBEsol's initial-state changes of the near atoms' lines, with no hole, eV": {"Ga34 2p": 0.97, "Ga65 2p": 0.97, "Ga33 2p": 1.01, "Ga49 2p": 1.01, "N23 1s": 0.57, "N62 1s": 0.58, "N67 1s": 0.53, "N83 1s": 0.53, "N40 1s": 0.56, "N55 1s": 0.52, "N71 1s": 0.56, "N39 1s": 0.58, "N84 1s": 0.51, "N35 1s": 0.56, "N36 1s": 0.51, "N18 1s": 0.57, "Ga51 2p": 0.39}}, {"charge": "0", "net_spin_moment_mu_B": 1, "hirshfeld_spins_in_dft's_HSE06": {"Ga33": 0.11, "Ga34": 0.14, "Ga49": 0.16, "Ga65": 0.13}, "Fermi levels at which our DFT code's HSE06 has it lowest of the charges that stayed at the defect, in eV over the valence edge of GaN where that layer comes nearest, in a gap of 3.21 eV": [2.98, 3.14], "place": "4.4 Å into the GaN from interface 2", "atoms_with_a_hole": [{"atom": "Ga34", "which": "1.9 Å from the defect's centre", "place": "3.7 Å into the GaN from interface 2", "bonds_angstrom": {"N55": 1.957, "N36": 1.965, "N23": 1.965, "Ga65": 2.854}, "iao_charge": 0.6, "Ga 2p shift, eV": {"HSE06": -0.24, "r²SCAN": -0.25, "PBEsol": -0.23}, "parts_of_PBEsol's_shift_eV": {"initial_state": 0.27, "final_state": -0.5}, "change_eV": {"HSE06": -0.23, "r²SCAN": -0.24, "PBEsol": -0.22}, "parts_of_PBEsol's_change_eV": {"initial_state": 0.31, "final_state": -0.53}, "size_check_eV": 0.0}, {"atom": "N36", "which": "3.2 Å from the defect's centre", "place": "3.5 Å into the GaN from interface 2", "bonds_angstrom": {"Ga25": 1.946, "Ga57": 1.947, "Ga51": 1.948, "Ga34": 1.965}, "iao_charge": -0.85, "N 1s shift, eV": {"HSE06": -0.1, "r²SCAN": -0.1, "PBEsol": -0.09}, "parts_of_PBEsol's_shift_eV": {"initial_state": 0.03, "final_state": -0.12}, "change_eV": {"HSE06": -0.19, "r²SCAN": -0.19, "PBEsol": -0.18}, "parts_of_PBEsol's_change_eV": {"initial_state": -0.03, "final_state": -0.15}, "size_check_eV": 0.0}], "near_atoms_angstrom": {"Ga34": [1.57, 0.68, -0.71], "Ga65": [0.13, 0.67, 1.75], "Ga33": [-1.56, 0.49, -0.95], "Ga49": [-0.1, -1.93, -0.06], "N23": [1.58, 0.04, -2.57], "N83": [-1.49, 0.01, 2.7], "N35": [-1.56, 2.5, -1.01], "N40": [1.57, -2.57, -0.85], "N71": [0.02, -2.57, 1.8], "N62": [-3.14, -0.05, 0.03], "N67": [0.02, 2.63, 1.83], "N55": [3.2, -0.01, 0.11], "Ga51": [0.0, 3.22, -0.03], "N84": [1.63, -0.01, 2.79], "N36": [1.62, 2.64, -0.93], "N18": [-1.61, -0.05, -2.82], "N39": [-1.63, -2.67, -1.04]}, "PBEsol's initial-state changes of the near atoms' lines, with no hole, eV": {"Ga34 2p": 0.31, "Ga65 2p": 0.32, "Ga33 2p": 0.39, "Ga49 2p": 0.31, "N23 1s": 0.15, "N83 1s": 0.13, "N35 1s": 0.17, "N40 1s": 0.09, "N71 1s": 0.09, "N62 1s": 0.07, "N67 1s": -0.02, "N55 1s": -0.02, "Ga51 2p": -0.04, "N84 1s": -0.01, "N36 1s": -0.03, "N18 1s": 0.05, "N39 1s": -0.05}}, {"charge": "−1", "net_spin_moment_mu_B": 0, "Fermi levels at which our DFT code's HSE06 has it lowest of the charges that stayed at the defect, in eV over the valence edge of GaN where that layer comes nearest, in a gap of 3.21 eV": [3.15, 3.21], "place": "4.4 Å into the GaN from interface 2", "new_bonds_angstrom": {"Ga33–Ga49": 2.68, "Ga34–Ga65": 2.62}, "atoms_with_a_hole": [{"atom": "Ga34", "which": "1.8 Å from the defect's centre", "place": "3.8 Å into the GaN from interface 2", "bonds_angstrom": {"N55": 1.979, "N36": 1.986, "N23": 2.026, "Ga65": 2.616}, "iao_charge": 0.54, "Ga 2p shift, eV": {"HSE06": -0.98, "r²SCAN": -0.96, "PBEsol": -0.9}, "parts_of_PBEsol's_shift_eV": {"initial_state": -0.44, "final_state": -0.46}, "change_eV": {"HSE06": -0.97, "r²SCAN": -0.95, "PBEsol": -0.89}, "parts_of_PBEsol's_change_eV": {"initial_state": -0.4, "final_state": -0.49}, "size_check_eV": 0.0}, {"atom": "N36", "which": "3.3 Å from the defect's centre", "place": "3.5 Å into the GaN from interface 2", "bonds_angstrom": {"Ga25": 1.924, "Ga57": 1.929, "Ga51": 1.949, "Ga34": 1.986}, "iao_charge": -0.86, "N 1s shift, eV": {"HSE06": -0.67, "r²SCAN": -0.65, "PBEsol": -0.61}, "parts_of_PBEsol's_shift_eV": {"initial_state": -0.52, "final_state": -0.09}, "change_eV": {"HSE06": -0.77, "r²SCAN": -0.74, "PBEsol": -0.69}, "parts_of_PBEsol's_change_eV": {"initial_state": -0.58, "final_state": -0.11}, "size_check_eV": -0.01}], "near_atoms_angstrom": {"Ga34": [1.55, 0.71, -0.59], "Ga33": [-1.52, 0.33, -0.93], "Ga65": [0.23, 0.7, 1.67], "Ga49": [-0.19, -1.85, -0.12], "N23": [1.55, 0.04, -2.5], "N35": [-1.54, 2.43, -0.99], "N83": [-1.45, 0.02, 2.67], "N40": [1.54, -2.57, -0.83], "N71": [0.02, -2.56, 1.77], "N62": [-3.18, -0.08, 0.03], "Ga51": [0.01, 3.2, -0.02], "N67": [0.03, 2.66, 1.86], "N55": [3.25, -0.02, 0.13], "N36": [1.64, 2.66, -0.93], "N84": [1.67, -0.01, 2.82], "N18": [-1.65, -0.08, -2.85], "N39": [-1.7, -2.74, -1.08]}, "PBEsol's initial-state changes of the near atoms' lines, with no hole, eV": {"Ga34 2p": -0.4, "Ga33 2p": -0.34, "Ga65 2p": -0.4, "Ga49 2p": -0.39, "N23 1s": -0.27, "N35 1s": -0.26, "N83 1s": -0.28, "N40 1s": -0.37, "N71 1s": -0.35, "N62 1s": -0.48, "Ga51 2p": -0.46, "N67 1s": -0.59, "N55 1s": -0.57, "N36 1s": -0.58, "N84 1s": -0.56, "N18 1s": -0.53, "N39 1s": -0.69}}], "agreement_of_the_functionals_on_the_changes": {"margin": 0.1, "all methods": {"on_each_atom's_sign": {"agree": 7, "disagree": 0}, "on_each_pair's_order": {"agree": 20, "disagree": 0, "too_close_to_tell": 1}}, "r²SCAN against HSE06": {"on_each_atom's_sign": {"agree": 7, "disagree": 0}, "on_each_pair's_order": {"agree": 20, "disagree": 0, "too_close_to_tell": 1}, "mean_difference": -0.0214, "mean_absolute_difference_as_percent_of_the_mean_size": 5.2, "mean_absolute_difference_in_changes_between_atoms_as_percent_of_their_mean_size": 5.4}, "PBEsol against HSE06": {"on_each_atom's_sign": {"agree": 6, "disagree": 0}, "on_each_pair's_order": {"agree": 14, "disagree": 0, "too_close_to_tell": 1}, "mean_difference": 0.005, "mean_absolute_difference_as_percent_of_the_mean_size": 10.1, "mean_absolute_difference_in_changes_between_atoms_as_percent_of_their_mean_size": 10.9}}, "median minutes for one hole on 32 CPUs, with each functional starting from the last one's orbitals": {"PBEsol": 8.1, "r²SCAN": 8.8, "HSE06": 66.3}, "run_times": ["single points of the ground state in VASP, in PBEsol, then r²SCAN, then HSE06, 5 runs (268 to 269 atoms): 3,517 to 10,989 s each on 32 vCPUs (AMD EPYC, Intel Xeon).", "single points with a core hole in VASP, in PBEsol, then r²SCAN, then HSE06, 12 runs (268 to 269 atoms): 3,143 to 9,194 s each on 32 vCPUs (AMD EPYC, Intel Xeon).", "single points with a core hole in VASP, in PBEsol, then r²SCAN (268 atoms): 1,684 s on 32 vCPUs (AMD EPYC).", "single points with a core hole and no empty bands in VASP, from PBEsol's ground state, in PBEsol, then r²SCAN (268 atoms): 2,144 s on 32 vCPUs (AMD EPYC)."]}